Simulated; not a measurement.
{"material": "Be on O-terminated diamond(001)", "family": "contacts to diamond", "design": {"semiconductor": "diamond", "face": "(001)", "contact": "Be", "termination": "O"}, "name": "Be on O-terminated diamond(001)", "semiconductor": "diamond", "semiconductor_face": "(001)", "contact": "Be", "contact_structure": "hcp", "contact_space_group": "P6_3/mmc", "spin": "none, so any magnetic order is left out", "terminating_element": "O", "segregated_element": null, "method": "Periodic cells of alternating semiconductor and contact, each with two interfaces and its own orientation of the contact, which takes the strain. The learned potential PET-MAD chose each cell's endings and arrangement. Our DFT code then relaxed all but the semiconductor's middle in r²SCAN (PAW, 480 eV). A barrier joins r²SCAN's Fermi level to the bulk's HSE06 band edges through the electrostatic potential in that middle, with spin–orbit coupling in the valence edge. It and the interface energy are means of the cell's two interfaces. The interface energy is against the bulk semiconductor and the strained contact, whose strain energy is the learned potential's, at the chemical potentials given, which are in the middle of any range that is left free, and against the pure element for any added atoms. That with no reservoir has each cell at the potentials that favour it least, of those that the two crystals allow. A relaxation has settled once its forces are under 0.12 eV/Å and the next step promises under 0.03 eV, or once they are under 0.35 eV/Å and two steps have gained under 0.03 eV.", "check_against_measurements": {"summary": "This method failed its comparison with measurements on such contacts. Against published hole barriers of 38 contacts on bare or terminated diamond, it was 0.62 eV off (root mean square), and 0.31 eV too high on average. The difference between two contacts or terminations was 0.66 eV off, which ties with the 0.67 eV of predicting none. Compounds and interface energies are unchecked. That comparison came before terminated faces were made to keep their order, and a rerun of most of those cases was no better. The calculated gap is 5.30 eV, against a measured 5.47 (as quoted by Baumann and Nemanich, Journal of Applied Physics 83, 2072, 1998). So these values are this method's, and aren't known to be a real contact's.", "properties": {}}, "notes": ["with one cell, the barrier is that of the arrangement found, and another search could give a different one", "the interface energy includes the added atoms' binding, against their own gas or crystal, so it can be negative", "every interface is clean and at 0 K; the search lets the outer 3 to 4 Å of each crystal mix, which for a reactive metal can take up most or all of the contact, as that may be only 11 Å thick", "the search is short and can miss the lowest arrangement, and the barriers have no image lowering or band bending", "the k-mesh is shifted to leave out the zone's centre, so states at a band's very edge aren't sampled; a negative barrier means that the Fermi level lies in the band, and its size is rough", "VASP supplied the band edges' small steps from the k-mesh to the true extrema, and the spin–orbit shift", "each face has one terminating atom for each of its outer atoms, and the search favoured arrangements that keep that layer on it under the contact"], "electron_barrier_eV": 2.72, "hole_barrier_eV": 2.57, "hse06_band_gap_eV": 5.3, "interface_energy_J_per_m2": -5.11, "interface_energy_with_no_reservoir_J_per_m2": -5.11, "values_are": "means over the cells", "cells_without_a_result": 0, "barrier_standard_error_eV": 0.52, "barrier_standard_error_is": "from the 0.52 eV by which such a contact's cells usually scatter", "chemical_potentials_against_the_elements_eV": {"C": 0.0, "Be": 0.0}, "cells": [{"contact_face": "(0001)", "contact_strains_percent": [2.2, -6.9], "area_angstrom2": 50.7, "formula": "C168Be97O16", "electron_barrier_eV": 2.72, "hole_barrier_eV": 2.57, "interface_energy_J_per_m2": -5.11, "rough_electron_barriers_at_the_semiconductors_upper_and_lower_faces_from_the_field_in_its_middle_eV": [2.51, 2.94], "k_mesh": [6, 4, 1], "largest_force_eV_per_angstrom": 0.268, "relaxation_settled": true, "thickest_mixed_layer_angstrom": 0.0, "contact_atoms": 97, "contact_atoms_over_3.6_angstrom_from_the_semiconductors": 84, "structure_from_the_learned_potential": {"lattice_angstrom": [[2.518, 5.035, 0.0], [-7.553, 5.035, 0.0], [-3.106, 0.774, 36.839]], "species": ["Be", "Be", "Be", "Be", "Be", "Be", "Be", "Be", "Be", "Be", "Be", "Be", "Be", "Be", "Be", "Be", "Be", "O", "O", "O", "O", "O", "O", "Be", "O", "O", "C", "C", "C", "C", "C", "C", "C", "C", "C", "C", "C", "C", "C", "C", "C", "C", "C", "C", "C", "C", "C", "C", "C", "C", "C", "C", "C", "C", "C", "C", "C", "C", "C", "C", "C", "C", "C", "C", "C", "C", "C", "C", "C", "C", "C", "C", "C", "C", "C", "C", "C", "C", "C", "C", "C", "C", "C", "C", "C", "C", "C", "C", "C", "C", "C", "C", "C", "C", "C", "C", "C", "C", "C", "C", "C", "C", "C", "C", "C", "C", "C", "C", "C", "C", "C", "C", "C", "C", "C", "C", "C", "C", "C", "C", "C", "C", "C", "C", "C", "C", "C", "C", "C", "C", "C", "C", "C", "C", "C", "C", "C", "C", "C", "C", "C", "C", "C", "C", "C", "C", "C", "C", "C", "C", "C", "C", "C", "C", "C", "C", "C", "C", "C", "C", "C", "C", "C", "C", "C", "C", "C", "C", "C", "C", "C", "C", "C", "C", "C", "C", "C", "C", "C", "C", "C", "C", "C", "C", "C", "C", "C", "C", "C", "C", "C", "C", "C", "C", "O", "O", "O", "O", "O", "O", "O", "O", "Be", "Be", "Be", "Be", "Be", "Be", "Be", "Be", "Be", "Be", "Be", "Be", "Be", "Be", "Be", "Be", "Be", "Be", "Be", "Be", "Be", "Be", "Be", "Be", "Be", "Be", "Be", "Be", "Be", "Be", "Be", "Be", "Be", "Be", "Be", "Be", "Be", "Be", "Be", "Be", "Be", "Be", "Be", "Be", "Be", "Be", "Be", "Be", "Be", "Be", "Be", "Be", "Be", "Be", "Be", "Be", "Be", "Be", "Be", "Be", "Be", "Be", "Be", "Be", "Be", "Be", "Be", "Be", "Be", "Be", "Be", "Be", "Be", "Be", "Be", "Be", "Be", "Be", "Be"], "cartesian_positions_angstrom": [[-1.948, 4.338, -14.021], [1.989, 3.886, -13.947], [-3.693, 7.682, -13.948], [-4.091, 3.491, -13.923], [-0.113, 3.049, -13.96], [-5.745, 6.838, -13.976], [-3.852, 5.577, -13.982], [-5.984, 4.749, -14.018], [-0.33, 0.954, -14.025], [-2.19, 2.238, -13.923], [-1.749, 6.434, -13.942], [0.116, 5.151, -13.865], [-4.98, 5.006, -12.075], [2.037, 5.101, -12.002], [-2.163, 5.315, -12.032], [-5.078, 7.572, -11.894], [-3.878, 2.58, -11.369], [-2.275, 4.075, -11.159], [-5.125, 8.887, -11.111], [-5.056, 6.244, -11.104], [-4.882, 3.833, -11.08], [-0.169, 1.264, -11.066], [-2.405, 6.446, -11.003], [-1.021, 2.7, -10.968], [-2.513, 2.062, -10.681], [0.037, 4.966, -10.55], [-0.05, 3.764, -9.806], [-2.465, 4.334, -9.758], [-0.004, 6.12, -9.75], [-5.075, 9.242, -9.735], [-5.033, 5.873, -9.73], [-5.013, 4.246, -9.734], [-0.036, 0.809, -9.713], [-2.485, 5.922, -9.682], [-3.783, 8.893, -8.948], [-3.759, 3.897, -8.937], [1.223, 3.778, -8.927], [-3.774, 6.245, -8.918], [-6.303, 6.207, -8.926], [-1.265, 3.85, -8.884], [-1.281, 1.18, -8.868], [-1.241, 6.243, -8.863], [-3.785, 7.562, -8.105], [-3.768, 2.544, -8.075], [-6.294, 7.53, -8.082], [-1.279, 2.521, -8.052], [1.222, 5.006, -7.95], [-6.297, 5.03, -7.946], [-3.762, 5.055, -7.939], [-1.231, 5.047, -7.926], [-5.04, 7.545, -7.167], [-2.519, 7.57, -7.171], [-2.518, 2.529, -7.141], [-0.013, 2.51, -7.156], [2.507, 5.017, -7.088], [-5.032, 5.035, -7.083], [-0.0, 5.027, -7.063], [-2.512, 5.043, -7.074], [-5.036, 6.307, -6.23], [-0.004, 1.259, -6.234], [-2.52, 3.768, -6.219], [-5.034, 3.765, -6.231], [-5.043, 8.795, -6.226], [-0.001, 3.759, -6.218], [-2.509, 6.319, -6.229], [-0.002, 6.307, -6.214], [-3.776, 8.801, -5.34], [-6.299, 6.299, -5.336], [-3.778, 3.768, -5.336], [-1.255, 1.273, -5.338], [1.252, 3.762, -5.337], [-1.258, 3.763, -5.331], [-1.26, 6.309, -5.33], [-3.774, 6.315, -5.343], [-6.295, 5.029, -4.448], [1.258, 5.036, -4.454], [-3.775, 5.04, -4.456], [-1.258, 5.033, -4.45], [1.256, 2.518, -4.44], [-3.781, 7.559, -4.444], [-3.776, 2.522, -4.443], [-1.252, 2.518, -4.442], [-5.036, 7.553, -3.561], [-7.553, 5.036, -3.561], [-2.518, 5.036, -3.561], [-2.518, 7.553, -3.561], [-5.036, 5.036, -3.561], [0.0, 2.518, -3.561], [0.0, 5.036, -3.561], [-2.518, 2.518, -3.561], [-5.036, 8.812, -2.67], [0.0, 1.259, -2.67], [-2.518, 6.294, -2.67], [-5.036, 3.777, -2.67], [-5.036, 6.294, -2.67], [0.0, 3.777, -2.67], [0.0, 6.294, -2.67], [-2.518, 3.777, -2.67], [-3.777, 6.294, -1.78], [-3.777, 8.812, -1.78], [-1.259, 3.777, -1.78], [-1.259, 6.294, -1.78], [-3.777, 3.777, -1.78], [-6.294, 6.294, -1.78], [1.259, 3.777, -1.78], [-1.259, 1.259, -1.78], [-3.777, 7.553, -0.89], [-6.294, 5.036, -0.89], [-1.259, 5.036, -0.89], [-3.777, 2.518, -0.89], [-3.777, 5.036, -0.89], [-6.294, 7.553, -0.89], [1.259, 5.036, -0.89], [-1.259, 2.518, -0.89], [-2.518, 5.036, 0.0], [-2.518, 7.553, 0.0], [0.0, 2.518, 0.0], [0.0, 5.036, 0.0], [-2.518, 2.518, 0.0], [-5.036, 5.036, 0.0], [-5.036, 7.553, 0.0], [-7.553, 5.036, 0.0], [-2.518, 6.294, 0.89], [-5.036, 3.777, 0.89], [0.0, 3.777, 0.89], [0.0, 6.294, 0.89], [-2.518, 3.777, 0.89], [-5.036, 6.294, 0.89], [-5.036, 8.812, 0.89], [0.0, 1.259, 0.89], [-1.259, 3.777, 1.78], [-1.259, 6.294, 1.78], [-6.294, 6.294, 1.78], [1.259, 3.777, 1.78], [-1.259, 1.259, 1.78], [-3.777, 3.777, 1.78], [-3.777, 6.294, 1.78], [-3.777, 8.812, 1.78], [-1.259, 5.036, 2.67], [-1.259, 7.553, 2.67], [-6.294, 7.553, 2.67], [1.259, 5.036, 2.67], [-1.259, 2.518, 2.67], [-3.777, 5.036, 2.67], [-3.777, 7.553, 2.67], [-6.294, 5.036, 2.67], [0.0, 2.518, 3.561], [0.0, 5.036, 3.561], [-5.036, 5.036, 3.561], [-5.036, 7.553, 3.561], [-7.553, 5.036, 3.561], [-2.518, 2.518, 3.561], [-2.518, 5.036, 3.561], [-2.518, 7.553, 3.561], [-5.044, 6.29, 4.448], [-0.004, 3.781, 4.453], [-2.516, 3.777, 4.452], [-5.033, 8.816, 4.45], [-5.035, 3.776, 4.451], [-0.008, 1.256, 4.455], [-0.007, 6.293, 4.446], [-2.515, 6.295, 4.455], [-3.78, 6.312, 5.32], [1.259, 3.766, 5.33], [-1.274, 1.269, 5.328], [-3.776, 3.761, 5.321], [-6.299, 6.272, 5.351], [-3.774, 8.837, 5.347], [-1.256, 6.275, 5.356], [-1.26, 3.794, 5.355], [-3.783, 5.032, 6.163], [1.249, 5.038, 6.168], [-3.787, 7.631, 6.22], [-6.299, 7.481, 6.225], [-1.262, 7.487, 6.228], [-1.262, 2.584, 6.23], [-6.299, 5.036, 6.301], [-1.261, 5.029, 6.312], [-4.969, 5.028, 7.13], [-2.524, 7.555, 7.117], [-5.037, 7.548, 7.124], [-2.605, 5.038, 7.141], [0.003, 2.517, 7.136], [2.432, 5.031, 7.13], [0.075, 5.033, 7.146], [-2.519, 2.516, 7.144], [-2.938, 6.309, 7.93], [-4.616, 6.298, 7.928], [-2.964, 3.774, 7.951], [-4.639, 3.761, 7.947], [-0.426, 1.268, 7.943], [-5.449, 8.792, 7.943], [0.436, 3.76, 7.948], [0.42, 6.298, 7.954], [-2.591, 6.383, 9.282], [-5.096, 3.767, 9.283], [-2.556, 3.817, 9.301], [-4.987, 8.784, 9.269], [0.03, 3.767, 9.298], [-4.933, 6.337, 9.295], [-0.013, 6.299, 9.299], [0.008, 1.249, 9.283], [-3.788, 7.618, 9.779], [-5.008, 5.05, 10.139], [-2.412, 5.13, 10.156], [-2.675, 2.545, 10.179], [2.454, 5.0, 10.176], [0.176, 2.492, 10.178], [-0.006, 5.027, 10.214], [-3.215, 3.84, 12.078], [-1.14, 4.711, 12.07], [-4.868, 7.191, 12.096], [-3.04, 5.928, 12.156], [-2.812, 8.03, 12.116], [-1.303, 2.585, 12.097], [0.803, 3.41, 12.125], [1.051, 5.495, 12.108], [-0.866, 6.79, 12.128], [0.607, 1.323, 12.107], [-5.095, 5.083, 12.26], [-4.616, 9.289, 12.178], [-1.928, 3.7, 13.89], [-2.129, 1.602, 13.91], [0.171, 4.537, 13.907], [-3.796, 4.955, 13.961], [-4.036, 2.87, 13.92], [-1.712, 5.809, 13.914], [-5.709, 6.226, 13.926], [-5.915, 4.109, 13.951], [-3.611, 7.048, 13.945], [-0.044, 2.443, 13.946], [-0.242, 0.347, 13.936], [-5.497, 8.318, 13.919], [-1.081, 4.674, 15.7], [-1.296, 2.579, 15.711], [1.011, 5.517, 15.708], [-2.967, 5.935, 15.72], [-3.179, 3.834, 15.71], [-0.873, 6.774, 15.71], [-4.86, 7.194, 15.717], [-5.069, 5.097, 15.726], [-2.76, 8.033, 15.722], [0.805, 3.419, 15.716], [0.592, 1.321, 15.716], [-4.654, 9.292, 15.72], [-1.93, 3.7, 17.488], [-2.14, 1.602, 17.491], [0.166, 4.539, 17.492], [-3.819, 4.957, 17.5], [-4.029, 2.86, 17.492], [-1.722, 5.797, 17.491], [-5.708, 6.217, 17.495], [-5.918, 4.118, 17.502], [-3.609, 7.054, 17.504], [-0.043, 2.441, 17.496], [-0.252, 0.342, 17.492], [-5.498, 8.315, 17.499], [-1.084, 4.675, 19.274], [-1.293, 2.577, 19.275], [1.014, 5.513, 19.269], [-2.976, 5.937, 19.287], [-3.182, 3.836, 19.273], [-0.873, 6.775, 19.265], [-4.858, 7.194, 19.281], [-5.071, 5.093, 19.276], [-2.761, 8.032, 19.285], [0.808, 3.417, 19.281], [0.595, 1.319, 19.276], [-4.649, 9.29, 19.283], [-1.934, 3.7, 21.064], [-2.142, 1.603, 21.061], [0.157, 4.537, 21.076], [-3.806, 4.956, 21.066], [-4.033, 2.859, 21.066], [-1.724, 5.793, 21.039], [-5.698, 6.221, 21.046], [-5.922, 4.12, 21.087], [-3.599, 7.05, 21.102], [-0.042, 2.435, 21.066], [-0.242, 0.335, 21.045], [-5.499, 8.318, 21.091]]}, "structure_relaxed_in_r2scan": {"lattice_angstrom": [[2.518, 5.035, 0.0], [-7.553, 5.035, 0.0], [-3.153, 0.886, 36.809]], "species": ["Be", "Be", "Be", "Be", "Be", "Be", "Be", "Be", "Be", "Be", "Be", "Be", "Be", "Be", "Be", "Be", "Be", "O", "O", "O", "O", "O", "O", "Be", "O", "O", "C", "C", "C", "C", "C", "C", "C", "C", "C", "C", "C", "C", "C", "C", "C", "C", "C", "C", "C", "C", "C", "C", "C", "C", "C", "C", "C", "C", "C", "C", "C", "C", "C", "C", "C", "C", "C", "C", "C", "C", "C", "C", "C", "C", "C", "C", "C", "C", "C", "C", "C", "C", "C", "C", "C", "C", "C", "C", "C", "C", "C", "C", "C", "C", "C", "C", "C", "C", "C", "C", "C", "C", "C", "C", "C", "C", "C", "C", "C", "C", "C", "C", "C", "C", "C", "C", "C", "C", "C", "C", "C", "C", "C", "C", "C", "C", "C", "C", "C", "C", "C", "C", "C", "C", "C", "C", "C", "C", "C", "C", "C", "C", "C", "C", "C", "C", "C", "C", "C", "C", "C", "C", "C", "C", "C", "C", "C", "C", "C", "C", "C", "C", "C", "C", "C", "C", "C", "C", "C", "C", "C", "C", "C", "C", "C", "C", "C", "C", "C", "C", "C", "C", "C", "C", "C", "C", "C", "C", "C", "C", "C", "C", "C", "C", "C", "C", "C", "C", "O", "O", "O", "O", "O", "O", "O", "O", "Be", "Be", "Be", "Be", "Be", "Be", "Be", "Be", "Be", "Be", "Be", "Be", "Be", "Be", "Be", "Be", "Be", "Be", "Be", "Be", "Be", "Be", "Be", "Be", "Be", "Be", "Be", "Be", "Be", "Be", "Be", "Be", "Be", "Be", "Be", "Be", "Be", "Be", "Be", "Be", "Be", "Be", "Be", "Be", "Be", "Be", "Be", "Be", "Be", "Be", "Be", "Be", "Be", "Be", "Be", "Be", "Be", "Be", "Be", "Be", "Be", "Be", "Be", "Be", "Be", "Be", "Be", "Be", "Be", "Be", "Be", "Be", "Be", "Be", "Be", "Be", "Be", "Be", "Be"], "cartesian_positions_angstrom": [[-1.866, 4.25, -13.95], [2.082, 3.795, -13.869], [-3.602, 7.605, -13.89], [-4.001, 3.398, -13.874], [-0.02, 2.967, -13.85], [-5.664, 6.745, -13.91], [-3.754, 5.486, -13.942], [-5.887, 4.659, -14.024], [-0.212, 0.865, -13.902], [-2.101, 2.16, -13.829], [-1.662, 6.358, -13.887], [0.224, 5.074, -13.839], [-5.069, 5.004, -12.114], [1.595, 5.062, -11.822], [-2.285, 5.3, -12.072], [-5.086, 7.573, -11.891], [-3.928, 2.541, -11.471], [-2.236, 4.098, -11.131], [-5.167, 8.881, -11.082], [-5.061, 6.232, -11.095], [-4.884, 3.835, -11.086], [-0.213, 1.244, -11.051], [-2.432, 6.424, -10.996], [-1.024, 2.71, -11.062], [-2.54, 2.088, -10.69], [0.074, 4.983, -10.566], [-0.046, 3.757, -9.811], [-2.463, 4.327, -9.762], [-0.0, 6.157, -9.763], [-5.075, 9.238, -9.732], [-5.038, 5.865, -9.74], [-5.011, 4.235, -9.751], [-0.045, 0.821, -9.72], [-2.489, 5.918, -9.689], [-3.783, 8.887, -8.95], [-3.758, 3.89, -8.942], [1.22, 3.785, -8.918], [-3.775, 6.247, -8.913], [-6.303, 6.211, -8.928], [-1.253, 3.859, -8.896], [-1.276, 1.185, -8.87], [-1.246, 6.238, -8.87], [-3.776, 7.567, -8.101], [-3.759, 2.543, -8.086], [-6.296, 7.533, -8.082], [-1.273, 2.523, -8.054], [1.212, 5.011, -7.942], [-6.305, 5.028, -7.949], [-3.768, 5.052, -7.94], [-1.235, 5.04, -7.924], [-5.039, 7.55, -7.173], [-2.511, 7.567, -7.175], [-2.517, 2.527, -7.145], [-0.005, 2.515, -7.155], [2.5, 5.022, -7.092], [-5.037, 5.035, -7.087], [-0.006, 5.033, -7.06], [-2.513, 5.041, -7.076], [-5.036, 6.306, -6.239], [-0.008, 1.263, -6.234], [-2.517, 3.773, -6.22], [-5.035, 3.769, -6.235], [-5.04, 8.797, -6.235], [-0.001, 3.763, -6.22], [-2.516, 6.311, -6.233], [-0.003, 6.307, -6.219], [-3.779, 8.801, -5.344], [-6.296, 6.301, -5.346], [-3.778, 3.769, -5.336], [-1.262, 1.269, -5.336], [1.257, 3.758, -5.336], [-1.258, 3.763, -5.332], [-1.26, 6.311, -5.335], [-3.78, 6.309, -5.345], [-6.294, 5.035, -4.457], [1.26, 5.032, -4.454], [-3.776, 5.04, -4.455], [-1.26, 5.036, -4.453], [1.259, 2.511, -4.446], [-3.776, 7.554, -4.449], [-3.777, 2.52, -4.442], [-1.259, 2.516, -4.442], [-5.036, 7.553, -3.561], [-7.553, 5.036, -3.561], [-2.518, 5.036, -3.561], [-2.518, 7.553, -3.561], [-5.036, 5.036, -3.561], [0.0, 2.518, -3.561], [0.0, 5.036, -3.561], [-2.518, 2.518, -3.561], [-5.036, 8.812, -2.67], [0.0, 1.259, -2.67], [-2.518, 6.294, -2.67], [-5.036, 3.777, -2.67], [-5.036, 6.294, -2.67], [0.0, 3.777, -2.67], [0.0, 6.294, -2.67], [-2.518, 3.777, -2.67], [-3.777, 6.294, -1.78], [-3.777, 8.812, -1.78], [-1.259, 3.777, -1.78], [-1.259, 6.294, -1.78], [-3.777, 3.777, -1.78], [-6.294, 6.294, -1.78], [1.259, 3.777, -1.78], [-1.259, 1.259, -1.78], [-3.777, 7.553, -0.89], [-6.294, 5.036, -0.89], [-1.259, 5.036, -0.89], [-3.777, 2.518, -0.89], [-3.777, 5.036, -0.89], [-6.294, 7.553, -0.89], [1.259, 5.036, -0.89], [-1.259, 2.518, -0.89], [-2.518, 5.036, 0.0], [-2.518, 7.553, 0.0], [0.0, 2.518, 0.0], [0.0, 5.036, 0.0], [-2.518, 2.518, 0.0], [-5.036, 5.036, 0.0], [-5.036, 7.553, 0.0], [-7.553, 5.036, 0.0], [-2.518, 6.294, 0.89], [-5.036, 3.777, 0.89], [0.0, 3.777, 0.89], [0.0, 6.294, 0.89], [-2.518, 3.777, 0.89], [-5.036, 6.294, 0.89], [-5.036, 8.812, 0.89], [0.0, 1.259, 0.89], [-1.259, 3.777, 1.78], [-1.259, 6.294, 1.78], [-6.294, 6.294, 1.78], [1.259, 3.777, 1.78], [-1.259, 1.259, 1.78], [-3.777, 3.777, 1.78], [-3.777, 6.294, 1.78], [-3.777, 8.812, 1.78], [-1.259, 5.036, 2.67], [-1.259, 7.553, 2.67], [-6.294, 7.553, 2.67], [1.259, 5.036, 2.67], [-1.259, 2.518, 2.67], [-3.777, 5.036, 2.67], [-3.777, 7.553, 2.67], [-6.294, 5.036, 2.67], [0.0, 2.518, 3.561], [0.0, 5.036, 3.561], [-5.036, 5.036, 3.561], [-5.036, 7.553, 3.561], [-7.553, 5.036, 3.561], [-2.518, 2.518, 3.561], [-2.518, 5.036, 3.561], [-2.518, 7.553, 3.561], [-5.037, 6.293, 4.451], [0.002, 3.776, 4.45], [-2.517, 3.779, 4.451], [-5.034, 8.813, 4.45], [-5.035, 3.778, 4.45], [0.002, 1.258, 4.45], [-0.001, 6.293, 4.453], [-2.514, 6.292, 4.453], [-3.775, 6.309, 5.325], [1.259, 3.761, 5.33], [-1.258, 1.276, 5.33], [-3.776, 3.761, 5.328], [-6.296, 6.276, 5.354], [-3.776, 8.834, 5.351], [-1.257, 6.273, 5.359], [-1.256, 3.799, 5.354], [-3.775, 5.035, 6.165], [1.262, 5.036, 6.17], [-3.776, 7.618, 6.222], [-6.291, 7.489, 6.233], [-1.258, 7.491, 6.231], [-1.252, 2.587, 6.234], [-6.295, 5.037, 6.303], [-1.259, 5.032, 6.309], [-4.962, 5.033, 7.132], [-2.518, 7.555, 7.126], [-5.03, 7.55, 7.13], [-2.595, 5.035, 7.141], [0.007, 2.52, 7.146], [2.444, 5.035, 7.14], [0.08, 5.035, 7.148], [-2.516, 2.522, 7.141], [-2.937, 6.305, 7.94], [-4.609, 6.296, 7.944], [-2.956, 3.775, 7.957], [-4.637, 3.767, 7.96], [-0.416, 1.267, 7.958], [-5.433, 8.795, 7.961], [0.442, 3.766, 7.963], [0.422, 6.309, 7.959], [-2.593, 6.364, 9.277], [-5.098, 3.78, 9.269], [-2.544, 3.807, 9.29], [-4.994, 8.781, 9.272], [0.039, 3.766, 9.294], [-4.931, 6.34, 9.288], [-0.011, 6.3, 9.284], [-0.001, 1.236, 9.286], [-3.773, 7.605, 9.865], [-5.037, 5.056, 10.172], [-2.412, 5.114, 10.193], [-2.69, 2.544, 10.206], [2.411, 4.985, 10.218], [0.202, 2.488, 10.2], [0.003, 5.034, 10.253], [-3.211, 3.843, 12.1], [-1.128, 4.708, 12.075], [-4.823, 7.212, 12.099], [-3.002, 5.949, 12.176], [-2.766, 8.037, 12.109], [-1.277, 2.595, 12.107], [0.838, 3.432, 12.116], [1.099, 5.516, 12.098], [-0.848, 6.795, 12.135], [0.679, 1.341, 12.11], [-5.039, 5.102, 12.267], [-4.56, 9.302, 12.173], [-1.919, 3.691, 13.922], [-2.107, 1.597, 13.933], [0.187, 4.53, 13.928], [-3.771, 4.952, 13.987], [-4.015, 2.861, 13.948], [-1.692, 5.799, 13.94], [-5.68, 6.224, 13.954], [-5.893, 4.11, 13.97], [-3.588, 7.054, 13.967], [-0.025, 2.438, 13.957], [-0.219, 0.342, 13.948], [-5.484, 8.316, 13.938], [-1.07, 4.669, 15.728], [-1.283, 2.57, 15.738], [1.026, 5.508, 15.726], [-2.955, 5.932, 15.74], [-3.168, 3.831, 15.735], [-0.856, 6.772, 15.728], [-4.848, 7.19, 15.741], [-5.055, 5.093, 15.754], [-2.746, 8.028, 15.745], [0.817, 3.411, 15.728], [0.611, 1.311, 15.731], [-4.641, 9.286, 15.741], [-1.911, 3.696, 17.514], [-2.116, 1.599, 17.512], [0.189, 4.535, 17.516], [-3.795, 4.957, 17.534], [-4.008, 2.857, 17.526], [-1.698, 5.795, 17.511], [-5.682, 6.215, 17.511], [-5.895, 4.119, 17.526], [-3.586, 7.055, 17.534], [-0.021, 2.436, 17.527], [-0.228, 0.337, 17.513], [-5.479, 8.311, 17.523], [-1.071, 4.675, 19.308], [-1.279, 2.576, 19.308], [1.028, 5.513, 19.286], [-2.958, 5.934, 19.305], [-3.168, 3.835, 19.304], [-0.858, 6.773, 19.296], [-4.84, 7.188, 19.312], [-5.056, 5.09, 19.311], [-2.749, 8.032, 19.318], [0.821, 3.417, 19.3], [0.615, 1.316, 19.287], [-4.631, 9.286, 19.309], [-1.918, 3.712, 21.095], [-2.127, 1.616, 21.068], [0.173, 4.542, 21.084], [-3.774, 4.967, 21.104], [-4.01, 2.873, 21.109], [-1.698, 5.808, 21.071], [-5.669, 6.226, 21.056], [-5.89, 4.125, 21.109], [-3.567, 7.064, 21.131], [-0.017, 2.446, 21.095], [-0.213, 0.345, 21.055], [-5.481, 8.326, 21.102]]}}], "run_times": ["structure search with the learned potential PET-MAD, 4 runs (191 to 281 atoms): 2,177 to 2,720 s each on 16 vCPUs (AMD EPYC).", "r²SCAN relaxation in our DFT code (281 atoms): 384 s on 16 vCPUs (AMD EPYC).", "r²SCAN single point in our DFT code (281 atoms): 742 s on 16 vCPUs (AMD EPYC)."]}